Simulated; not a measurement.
{"formula": "Ra2PtPuO6", "space_group": "Fm-3m", "property": "relaxed structure and formation energy", "method": {"name": "r²SCAN+U (U = 1 eV on Pu)", "program": "dft", "known_error": "On 18 oxides and halides of Np and Pu in our tests, each left out of the fit of its elements' energies, it missed measured formation enthalpies by 0.04 eV per atom on average, but, partly against estimated enthalpies, it put some halides 0.05 to 0.27 too low."}, "notes": ["DFT took every step of the relaxation. No distortion of lower symmetry was looked for, except any that an order of spins or orbitals brings, so the crystal may be unstable against one.", "The values with spin–orbit coupling rest on a further run, with no atom moved and the spins started along c. All the others leave it out.", "The hull is built from a list of measured and predicted phases of these elements, in the same method. Most of those were relaxed by a learned potential and then loosely by DFT, which in a few left the potential's cell as it was.", "The energies of the metals with a U, and of O₂, F₂ and Cl₂, each have a shift that is fitted to measured formation enthalpies.", "The density takes Pu's mass number as 244.", "The formation energy is relative to bcc Ra, fcc Pt, Pu's fitted energy and O₂'s fitted energy.", "Our list of phases has no other structure of this formula, so none was compared.", "Nearly all the compounds of Ra from which the hull is built are copies of like elements' compounds, so a missing competing phase is likelier than usual.", "The moments on plutonium are the spins alone, without the orbital moment, which opposes the spin and is usually as large or larger. The real moments on plutonium, and their order, may be quite different, or they may vanish.", "Radium and plutonium have no stable isotopes, so this crystal is radioactive.", "The formation energy isn't corrected for spin–orbit coupling.", "In our tests on NpO₂ and PuO₂, the gap in r²SCAN+U was 0.9 to 1.4 eV too narrow (against the measured gaps in McCleskey et al., J. Appl. Phys. 113, 013515, 2013).", "r²SCAN+U can choose the wrong magnetic order, or give one to a crystal that really has none."], "caution": "Some of these results are doubtful; see the notes after them.", "structure": {"cell": {"a": 8.503}, "sites": [["Ra", "8c", 0.25, 0.25, 0.25], ["Pt", "4a", 0, 0, 0], ["Pu", "4b", 0.5, 0.5, 0.5], ["O", "24e", 0.2397, 0, 0]], "relaxed_in": "r²SCAN+U (U = 1 eV on Pu)", "before_relaxation": {"source": "a guess, made by putting other elements into another crystal's structure, with its cell estimated from like compounds, by learned potentials and a fit to DFT's volumes", "space_group": "Fm-3m", "cell": {"a": 8.451}, "sites": [["Ra", "8c", 0.25, 0.25, 0.25], ["Pt", "4a", 0, 0, 0], ["Pu", "4b", 0.5, 0.5, 0.5], ["O", "24e", 0.2398, 0, 0]]}}, "values": {"formation_energy_eV_per_atom": -2.558, "energy_above_hull_meV_per_atom": 0, "band_gap_eV": 1.25, "gap_is_direct": false, "least_direct_gap_eV": 1.35, "density_g_per_cm3": 10.67, "volume_Å3_per_atom": 15.37, "magnetic_order": "ferromagnetic", "kind_of_order_is_decided_in_this_method": false, "net_moment_μB_per_formula_unit": 4.0, "band_gap_with_spin_orbit_eV": 1.3, "dimensions_of_bonding": 3, "is_polar": false, "nearest_neighbours_Å": {"Pt–O": 2.04, "Pu–O": 2.21, "Ra–O": 3.01}, "neighbours": {"Ra": "12 O at 3.01 Å [RaO₁₂ cuboctahedron]", "Pt": "6 O at 2.04 Å [PtO₆ octahedron]", "Pu": "6 O at 2.21 Å [PuO₆ octahedron]", "O": "1 Pt at 2.04 Å, 1 Pu at 2.21 Å and 4 Ra at 3.01 Å"}, "shortest_distances_of_other_pairs_Å": {"Ra–Pt": 3.68, "Ra–Pu": 3.68}, "lowest_mixture_of_other_formulas": [{"formula": "RaPtO3", "space_group": "P6_3mc", "share_of_atoms": 0.5, "formation_energy_eV_per_atom": -1.76, "structure_is_by_analogy": true}, {"formula": "RaPuO3", "space_group": "Imma", "share_of_atoms": 0.5, "formation_energy_eV_per_atom": -3.321, "structure_is_by_analogy": true}], "energy_above_that_mixture_meV_per_atom": -17}, "notes_on_the_results": {"notes": ["Another state ties with parallel spins, which are shown by convention.", "Through its 12 O, Ra shares faces with 6 Ra, 4 Pt and 4 Pu, and corners with 12 Ra. Through its 6 O, Pt shares faces with 8 Ra, and corners with 6 Pu. Through its 6 O, Pu shares faces with 8 Ra, and corners with 6 Pt.", "The relaxed crystal is itself among the listed phases, one built by analogy with a form of Ba₂CePtO₆.", "The magnetic order is undecided, since the lowest states are too close to rank with confidence.", "The gap depends on the order: in r²SCAN+U and on the same k-points, another state, with opposed spins and no net moment, has a gap that is 0.07 eV wider.", "An order of the f orbitals shifts atoms by up to 0.02 Å, which is averaged out in the structure that is given.", "Occupations of the f shells' natural orbitals, out of 1 for each spin, with U = 1 eV on Pu: Pu, majority 0.99, 0.98 × 3, 0.16 × 2, 0.11 and minority 0.12 × 2, 0.11, 0.06 × 3, 0.00. These 5f orbitals are found without spin–orbit coupling, which would mix them, so the real states are combinations of them.", "The electrons with a U may settle in several states, and this is the lowest that a search found in this cell. The orbitals with a U have less symmetry than the starting structure, and the atoms were free to follow.", "Both edges of the gap belong to the majority spin. The least direct gap within one spin lies at L."]}, "run_times": {"relaxation_and_ground_state": ["r²SCAN+U single point, 11 runs (spin-polarised): from 13 s (10 atoms, 3×3×3 k-mesh, light settings) to 1.8 min (10 atoms, 4×4×4 k-mesh) on 4 vCPUs (Intel Xeon), summing to 8.5 min.", "r²SCAN+U single point (40 atoms, 16 k-points, spin-polarised, light settings): 46 s on 16 vCPUs (Intel Xeon).", "r²SCAN+U search for the lowest filling of the orbitals, 3 runs (10 atoms, 16 k-points, spin-polarised, light settings): 14 s to 3.6 min each on 4 vCPUs (Intel Xeon), summing to 6.3 min.", "r²SCAN+U relaxation, 3 runs (10 atoms, 4×4×4 k-mesh, spin-polarised): from 1.8 min (4 steps) to 12 min (14 steps) on 4 vCPUs (Intel Xeon), summing to 16 min.", "r²SCAN+U relaxation, 4 runs (spin-polarised): from 31 s (10 atoms, 6×6×6 k-mesh, 2 steps) to 10 min (20 atoms, 256 k-points, 7 steps) on 16 vCPUs (Intel Xeon), summing to 18 min.", "r²SCAN+U single point with band energies, 3 runs (10 atoms, 8×8×8 k-mesh, spin-polarised): from 35 s (bands at 62 k-points) to 39 s (bands at 35 k-points) on 16 vCPUs (Intel Xeon), summing to 1.8 min.", "r²SCAN+U single point with band energies (10 atoms, 50 k-points, bands at 16 k-points, spin-polarised): 39 s on 4 vCPUs (Intel Xeon).", "r²SCAN+U+SOC single point with band energies (10 atoms, 50 k-points, bands at 16 k-points): 4.1 min on 16 vCPUs (Intel Xeon).", "Together these used 8.7 vCPU-hours."]}}